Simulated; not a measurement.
{"material": "amorphous Ge₄₉Se₅₁", "family": "infrared chalcogenide glasses", "design": {"base": "Ge", "second": "Se", "second_percent": 51, "third": null, "third_percent": 0, "fourth": null, "fourth_percent": 0}, "nominal_atomic_percent": {"Ge": 49.0, "Se": 51.0}, "method": "One cell of this glass, which learned potentials quenched from the melt and DFT then relaxed. One cell's values scatter about the glass's. The melts were cooled under a load, which was chosen to bring six trial glasses near their measured densities. So fast a quench leaves more disorder than a real glass has, and the composition may really crystallise or unmix. VASP then calculated the cells in r²SCAN+rVV10 at one k-point, without spin. A cell counts as relaxed if no force is over 0.15 eV/Å. A learned potential proposes how the ions follow a strain or a field, and directions in which it slides are pinned. That can leave one cell's modulus a fifth too high. The moduli are Voigt's averages, an upper bound. Neighbours are counted within 0.4 Å of the sum of their covalent radii but not across four-membered rings, and their means are over the atoms. The mean bond length averages each kind of bond's median. The formation energy is from the elements' crystals and molecules, whose runs had their own cutoff and k-meshes, with no correction. The electrons' responses are plain r²SCAN's. The spectrum is of independent electrons on a finer mesh, with the empty bands raised by HSE06's shift. Tauc's line is fitted where α is 100,000 to 400,000 per cm. The index is at 1550 nm, from that spectrum alone. The index leaves out the defects' absorption, below the Tauc gap or under 0.25 eV in r²SCAN. A nearly gapless cell's index can be a fifth from the others'.", "check_against_measurements": {"summary": "Against measurements on chalcogenide films and glasses, this method's mean error, and its root-mean-square error in a change, were: density 3% low and 4% (32 cases, and 1 with no value); Young's modulus 14% low and 20% (32 cases); index 7% high and 11% (18 cases); dielectric constant κ 4% high and 24% (8 cases, and 2 with no value); Tauc gap 22% low and 29% (27 cases). Over amorphous materials of all sorts, they were 1% high and 2% for 50 bond lengths, and 1% high and 13% for 53 coordination numbers. Between like materials the Tauc gap did no better than predicting no change. There were too few cases to judge dielectric constant κ. No formation energy or thermal conductivity was compared.", "properties": {"density": {"bar": "met", "least_change_taken_as_resolved": "10%"}, "Young's modulus": {"bar": "missed, with an error in a change of 20%, against a bar of 13% and 44% for predicting no change", "least_change_taken_as_resolved": "22%"}, "refractive index": {"bar": "missed, with an error in a change of 11%, against a bar of 3.5% and 22% for predicting no change", "least_change_taken_as_resolved": "13%"}, "mean bond length": {"bar": "missed, with an error in a change of 2.7% among films, against a bar of 2% and 22% for predicting no change", "least_change_taken_as_resolved": "4%"}, "mean coordination number": {"bar": "missed, with an error in a change of 13% (15% among films), against a bar of 10% and 69% for predicting no change", "least_change_taken_as_resolved": "17%"}}, "failed": {"Tauc gap, between like materials": "an error in a change of 29%, against a bar of 9% and 24% for predicting no change"}}, "atoms_in_the_cell": {"Ge": 49, "Se": 51}, "density_g_per_cm3": 4.785, "youngs_modulus_gpa": 29.883, "mean_coordination": 3.06, "mean_bond_length_angstrom": 2.489, "formation_energy_ev_per_atom": -0.125, "bulk_modulus_gpa": 20.762, "shear_modulus_gpa": 11.857, "failures": [], "structure_from_the_learned_potential": {"cubic_cell_side_angstrom": 13.787, "positions_angstrom": {"Ge": [[12.554, 1.025, 10.351], [13.413, 13.682, 3.789], [5.338, 1.798, 8.376], [5.411, 9.075, 3.446], [10.172, 6.344, 5.38], [12.678, 10.562, 2.437], [8.12, 1.098, 5.721], [1.988, 10.874, 12.908], [8.401, 8.024, 10.395], [2.01, 10.975, 3.728], [13.463, 7.751, 8.392], [7.622, 7.669, 0.577], [6.634, 12.273, 4.063], [9.096, 13.664, 10.719], [2.61, 7.268, 9.771], [8.099, 9.314, 12.468], [4.221, 11.719, 0.857], [12.92, 10.899, 5.814], [10.522, 9.011, 8.256], [10.961, 3.948, 11.79], [5.208, 1.391, 2.193], [8.546, 12.845, 7.172], [3.188, 5.245, 2.088], [11.479, 3.353, 7.741], [12.122, 10.751, 9.116], [1.812, 4.357, 6.831], [3.802, 12.928, 10.388], [13.049, 3.971, 4.45], [5.673, 5.857, 1.484], [3.25, 9.357, 11.215], [4.18, 6.763, 5.562], [3.113, 2.286, 12.2], [2.107, 3.007, 2.3], [12.02, 11.146, 11.578], [6.399, 0.611, 0.082], [0.147, 0.244, 8.284], [11.774, 8.776, 0.677], [8.216, 1.558, 12.464], [9.6, 3.135, 5.958], [13.579, 4.353, 9.608], [6.957, 9.305, 6.492], [4.54, 6.126, 10.911], [7.225, 11.531, 11.631], [6.616, 6.475, 9.64], [9.117, 4.491, 1.047], [4.623, 3.347, 4.599], [13.539, 5.158, 0.92], [7.222, 3.79, 11.707], [10.406, 5.866, 2.873]], "Se": [[10.254, 10.403, 13.137], [5.531, 7.675, 7.931], [5.037, 10.855, 10.298], [3.035, 1.35, 0.8], [10.264, 8.708, 5.891], [3.58, 13.784, 8.252], [4.282, 4.411, 6.858], [11.739, 12.732, 7.956], [12.207, 5.501, 6.38], [1.922, 7.031, 7.459], [0.184, 9.246, 4.023], [12.945, 1.801, 6.599], [11.826, 5.843, 13.291], [13.592, 2.857, 1.586], [7.476, 10.234, 3.243], [10.715, 3.125, 3.809], [8.146, 0.211, 3.441], [10.08, 2.431, 13.768], [4.701, 7.896, 12.501], [3.988, 9.375, 1.605], [2.24, 6.283, 3.965], [4.273, 9.532, 5.431], [7.257, 0.05, 9.03], [12.149, 13.404, 12.322], [10.35, 1.843, 9.764], [9.656, 8.112, 2.028], [13.661, 9.686, 12.48], [6.321, 11.939, 6.416], [2.412, 2.111, 4.46], [5.115, 0.816, 11.669], [8.442, 5.734, 12.733], [6.999, 3.824, 1.991], [6.776, 12.023, 0.27], [10.49, 7.089, 9.662], [0.595, 12.21, 1.811], [4.485, 12.86, 3.135], [11.432, 12.025, 3.954], [0.549, 10.073, 8.696], [5.706, 1.421, 5.865], [4.908, 4.23, 12.474], [0.425, 6.685, 10.659], [1.71, 12.834, 11.439], [1.906, 3.373, 9.113], [1.031, 12.552, 5.557], [8.288, 5.147, 6.19], [6.168, 6.827, 3.77], [7.571, 4.282, 9.388], [8.335, 9.933, 8.83], [13.297, 2.996, 11.71], [12.817, 6.237, 2.965], [1.839, 5.98, 0.194]]}}, "structure_relaxed_by_dft": {"cubic_cell_side_angstrom": 13.808, "positions_angstrom": {"Ge": [[12.583, 0.918, 10.264], [13.21, 13.575, 3.721], [5.327, 1.921, 8.432], [5.229, 9.139, 3.484], [10.176, 6.26, 5.315], [12.607, 10.48, 2.377], [8.235, 1.043, 5.852], [2.074, 10.953, 12.802], [8.422, 8.054, 10.4], [2.082, 10.821, 3.827], [13.593, 7.937, 8.526], [7.521, 7.811, 0.601], [6.754, 12.249, 4.181], [9.021, 13.74, 10.877], [2.67, 7.415, 9.625], [8.074, 9.396, 12.466], [3.11, 11.549, 1.593], [13.019, 10.799, 5.888], [11.009, 8.699, 8.273], [11.01, 3.87, 11.639], [5.05, 1.295, 2.216], [8.573, 12.903, 7.425], [3.209, 4.99, 2.087], [11.487, 3.54, 7.891], [12.115, 10.804, 9.154], [1.83, 4.269, 5.896], [3.779, 13.14, 10.369], [12.983, 3.902, 4.414], [5.639, 5.953, 1.592], [3.308, 9.507, 11.081], [4.084, 6.838, 5.798], [2.919, 2.792, 12.049], [2.068, 2.769, 2.27], [11.988, 11.24, 11.651], [6.128, 0.622, 0.007], [0.19, 0.14, 8.253], [11.747, 8.715, 0.64], [8.099, 1.613, 12.587], [9.705, 3.071, 6.086], [0.394, 4.32, 9.44], [7.501, 9.252, 6.586], [4.529, 6.175, 10.844], [7.169, 11.647, 11.654], [6.636, 6.501, 9.624], [9.113, 4.498, 1.051], [4.888, 3.315, 4.559], [13.541, 5.015, 0.837], [7.216, 3.874, 11.816], [10.365, 5.832, 2.814]], "Se": [[10.238, 10.458, 13.197], [5.717, 7.771, 7.824], [5.022, 11.067, 10.125], [2.888, 0.951, 1.032], [10.409, 8.605, 5.861], [3.588, 0.094, 8.189], [4.301, 4.502, 6.729], [11.865, 12.628, 7.639], [12.243, 5.53, 6.271], [1.822, 7.22, 7.334], [0.362, 9.147, 3.734], [13.167, 2.005, 6.835], [11.917, 5.714, 13.132], [13.562, 2.732, 1.537], [7.393, 10.183, 3.242], [10.688, 3.077, 3.843], [8.349, 0.1, 3.607], [10.057, 2.466, 0.036], [4.726, 8.027, 12.379], [4.054, 9.201, 1.487], [2.19, 6.029, 4.035], [3.836, 9.847, 5.279], [7.191, 0.175, 9.168], [12.098, 13.51, 12.333], [10.388, 1.622, 9.588], [9.639, 8.076, 2.023], [13.692, 9.839, 12.574], [6.481, 11.758, 6.524], [2.494, 2.151, 4.592], [4.931, 1.151, 11.575], [8.487, 5.826, 12.869], [7.074, 3.923, 2.111], [6.184, 12.071, 0.041], [10.499, 6.983, 9.855], [0.034, 12.386, 1.597], [4.616, 12.915, 3.363], [11.402, 11.774, 4.118], [0.591, 10.206, 8.918], [5.825, 1.419, 5.947], [4.973, 4.446, 12.603], [0.554, 6.745, 10.655], [1.69, 12.945, 11.439], [2.722, 3.578, 9.721], [1.108, 12.441, 5.395], [8.305, 5.092, 6.173], [6.018, 6.913, 3.962], [7.635, 4.3, 9.502], [8.635, 9.884, 8.815], [13.34, 2.928, 11.507], [12.77, 6.149, 2.859], [1.84, 5.916, 0.28]]}}, "run_times": ["melt and quench on a learned NEP in LAMMPS, and an anneal on PET-MAD-S 1.6, 6 runs (100 atoms): 728 to 749 s each on 4 vCPUs (Intel Xeon).", "r²SCAN+rVV10 relaxation in VASP, 6 runs (100 atoms): 637 to 1,868 s each on 16 vCPUs (AMD EPYC, Intel Xeon).", "r²SCAN response to a field in VASP, 3 runs (100 atoms): 1,366 to 2,094 s each on 16 vCPUs (AMD EPYC, Intel Xeon).", "r²SCAN+rVV10 force constants in VASP, 3 runs (100 atoms): 502 to 652 s each on 16 vCPUs (AMD EPYC).", "r²SCAN+rVV10 elastic constants in VASP, 6 runs (100 atoms): 637 to 1,465 s each on 16 vCPUs (AMD EPYC, Intel Xeon).", "HSE06 levels in VASP, 4 runs (100 atoms): 91 to 178 s each on 16 vCPUs (AMD EPYC, Intel Xeon).", "r²SCAN optical spectrum in VASP, 4 runs (100 atoms): 402 to 771 s each on 16 vCPUs (AMD EPYC, Intel Xeon).", "r²SCAN response to a field in VASP, with no result: 102 s on 16 vCPUs (Intel Xeon)."]}